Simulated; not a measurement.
{"formula": "Pd(O2)F2", "space_group": "P-1", "property": "dielectric response", "method": {"name": "r²SCAN perturbation theory for the field, and r²SCAN+rVV10 finite displacements for the vibrations, at 0 K", "program": "dft", "known_error": "In our tests against measurements, in r²SCAN, electronic permittivities over 5, in transition metals' compounds, were typically 16% too high (12 crystals), and static ones under 20 in those compounds were 13% off (10, mostly measured at room temperature)."}, "notes": ["In our tests on crystals that have gaps under 1.5 eV and no Pb or Bi, the electronic permittivity was up to 40% off.", "The indices and the reflectance, at normal incidence, hold well below the gap and above the vibrations, and the polarisability is by Clausius and Mossotti's relation. A single permittivity is a mean over directions, and the single index and the reflectance follow from the mean electronic permittivity. The principal indices are listed lowest first, and the birefringence is their spread.", "Tensors have x along a and y in the plane of a and b, and a Born tensor is that of the atom at its site's listed position, with a row for each direction of the field. An element's sites are numbered in the structure's order.", "The listed frequencies are harmonic, at Γ and transverse, with each degenerate set given once. Stability away from Γ wasn't calculated.", "The remaining notes are on the crystal's structure and ground state.", "In our tests on compounds of Rh, Ir, Pd, Pt or Au with oxygen or a halogen, the gap in r²SCAN+rVV10 was typically 30 to 50% narrower than HSE06's, which may itself be too wide."], "caution": "Some of these results are doubtful; see the notes after them.", "values": {"static_permittivity": 8.61, "electronic_permittivity": 5.45, "ionic_permittivity": 3.16, "refractive_index": 2.33, "principal_refractive_indices": [1.758, 2.091, 2.982], "birefringence": 1.224, "reflectance_below_the_gap": 0.16, "electronic_polarisability_Å3_per_formula_unit": 8.73, "static_permittivity_tensor": [[3.93, 0.47, -1.68], [0.47, 6.7, -0.98], [-1.68, -0.98, 15.2]], "electronic_permittivity_tensor": [[3.27, 0.22, -0.97], [0.22, 4.44, -0.56], [-0.97, -0.56, 8.64]], "born_charges_e": [{"site": "Pd", "mean": 2.67, "tensor": [[1.73, 0.66, -0.27], [0.77, 2.74, -0.12], [-0.22, 0.06, 3.55]]}, {"site": "O1", "mean": -0.02, "tensor": [[0.51, 0.4, -0.6], [-1.15, -0.58, 0.95], [0.06, 0.19, 0.02]]}, {"site": "O2", "mean": 0.04, "tensor": [[-0.42, -0.46, 0.52], [1.21, 0.58, -1.05], [0.16, -0.18, -0.03]]}, {"site": "F1", "mean": -1.23, "tensor": [[-0.78, -0.02, 0.23], [-0.34, -1.19, -0.62], [-0.75, -2.1, -1.74]]}, {"site": "F2", "mean": -1.46, "tensor": [[-1.04, -0.58, 0.12], [-0.49, -1.55, 0.84], [0.75, 2.03, -1.8]]}], "infrared_active_frequencies_cm-1": [148, 208, 225, 301, 344, 367, 379, 411, 493, 572, 611, 1134], "permittivity_that_each_adds": [0.03, 0.03, 0.04, 0.09, 1.92, 0.52, 0.14, 0.08, 0.21, 0.0, 0.02, 0.08], "other_optical_frequencies_cm-1": [136, 147, 175, 192, 219, 225, 320, 345, 359, 385, 441, 491, 570, 596, 1190], "highest_polar_longitudinal_frequency_cm-1": 1171}, "structure": {"cell": {"a": 4.662, "b": 5.379, "c": 5.635, "alpha": 69.4, "beta": 87.44, "gamma": 68.46}, "sites": [["Pd", "2i", 0.0191, 0.1865, 0.1576], ["O", "2i", 0.1835, 0.6844, 0.5704], ["O", "2i", 0.3113, 0.8507, 0.4297], ["F", "2i", 0.2237, 0.0444, 0.8658], ["F", "2i", 0.2573, 0.4346, 0.1363]], "relaxed_in": "r²SCAN+rVV10", "starting_structure": "a calculated one from the Alexandria database"}, "ground_state": {"method": "r²SCAN+rVV10", "program": "dft", "energy_above_hull_meV_per_atom": 38, "magnetic_order": "none"}, "notes_on_the_results": {"notes": ["Light that passes straight through the layers has indices of 2.058 and 2.981, which differ by 0.923. The least direct gap is only 1.25 eV in r²SCAN+rVV10, whose gaps are usually too narrow, so the electronic permittivity and the figures that grow with it may be too large. In our tests r²SCAN's ε∞ was 7% above measurement in GaAs, but 29% in Cu₂O, whose band edge has d states.", "For a field straight across the layers the static permittivity is 3.86. Of the 3.16 that the ions add to the mean permittivity, 1.92 comes from the vibration at 344 cm⁻¹ (kinetic energy 87% F) and 0.52 from that at 367 cm⁻¹ (64% F, 21% O and 15% Pd). The polar vibrations' mean frequency, weighted by what each adds and taken over inverse squares, is 357 cm⁻¹. That leaves out those under 225 cm⁻¹, which together add only 0.06.", "The lowest optical vibration's kinetic energy is 72% Pd, 18% O and 10% F, and the highest one's 100% O.", "The structure's symmetry forbids piezoelectricity."]}, "run_times": {"this_property": ["r²SCAN+rVV10 finite-difference Γ-point phonons with their ground state (10 atoms, 210 k-points): 1.8 min on 16 vCPUs (AMD EPYC).", "r²SCAN DFPT permittivity and Born charges with their ground state (10 atoms, 210 k-points, further k-points of its own for the field's response): 27 s on 16 vCPUs (AMD EPYC).", "Together these used 37 vCPU-minutes."]}}